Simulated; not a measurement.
{"property": "core-level binding energies and their shifts (XPS)", "surface": "amorphous Ta₂O₅ with 4.7 OH per nm²", "species": "What this step leaves on the surface.", "step": "First ligand exchange, on amorphous Ta₂O₅ with 4.7 OH per nm²: Zr(NMe₂)₄ binds at O–H and loses NMe₂ as HNMe₂", "equation": "O–H* + Zr(NMe₂)₄ → O–Zr(NMe₂)₃* + HNMe₂", "notation": "A star marks what is bound to the surface. NMe₂ is dimethylamido.", "molecules": ["Zr(NMe₂)₄, tetrakis(dimethylamido)zirconium (TDMAZ)", "HNMe₂, dimethylamine"], "structure_from": "r²SCAN+rVV10 in our DFT code relaxed it, after a search with a learned potential. In that functional the step's energy is -1.78 eV, where a negative one is downhill. That doesn't show that the step occurs, and the product may have lower forms.", "series": ["Core levels after a step on several surfaces: Zr(NMe₂)₄ binds at X–H and loses NMe₂ as HNMe₂, changing the surface", "Core levels after a step on amorphous Ta₂O₅ with 4.7 OH per nm²: M(NMe₂)₄ binds at O–H and loses NMe₂ as HNMe₂, changing the central atom M", "Core levels after a step on amorphous Ta₂O₅ with 4.7 OH per nm²: ZrL₄ binds at O–H and loses L as HL, changing the ligand L", "Core levels after a step on amorphous Ta₂O₅ with 4.7 OH per nm²: a precursor of Zr binds at O–H and loses NMe₂ as HNMe₂, changing the rest of the precursor", "Core levels after a step on amorphous Ta₂O₅ with 4.7 OH per nm²: Zr(NMe₂)₄ loses one NMe₂ after another, the first as it arrives from the gas, changing the number of ligands already lost"], "slab": "The slab was cut from a glass that the learned potential PET-MAD-S 1.6 quenched from the melt, and that r²SCAN+rVV10 relaxed to zero stress. Its lower part is held, and carries three split water molecules. That potential placed the water, and annealed the slab, and r²SCAN+rVV10 then chose among several forms. Here its cell has 66 O, 24 Ta, 29 H, Zr, 6 C and 3 N in all, on 1.27 nm², which makes 0.79 of the added species per nm². This is one patch of 1.3 nm² of one glass, whose sites differ from each other and from other patches'. The clean face is metastable, as a rearranged form of a slab of 102 atoms lies about 1.0 eV lower in r²SCAN+rVV10.", "definition": "A binding energy is the energy that takes one electron out of that atom's core shell, with the other electrons relaxed and the nuclei held, as in the main line of an X-ray photoelectron spectrum (XPS). It counts from the clean face's vacuum level, with the substrate's own lines held where they are on the clean face, as spectra are aligned in practice. A measured spectrum counts from the sample's Fermi level, and so lies several eV lower, so it's the distances between the lines here, the substrate's included, that compare with one. A shift is this line less the other, so that a positive one is a higher binding energy. Its initial-state part is the change in the depth of the shell's Kohn–Sham level without a hole, and its final-state part is the rest, which is negative where the hole is better screened. Satellites, multiplets and vibrations are left out.", "method": "Plane-wave PAW DFT in VASP 6.6.1, in r²SCAN, HSE06 and PBEsol, all on that one structure, with a cutoff of 450 eV, real-space projectors, Gaussian smearing of 0.05 eV, the Γ point, and the Coulomb kernel cut off across the vacuum. The PAW files are O, Ta_pv, H, Zr_sv, C and N_GW. Each energy is the difference of two self-consistent total energies, with and without the hole (ΔSCF). The hole is spherical and has no spin, and the rest of the core is frozen. The runs have no spin. The electron leaves the slab. Our own classical correction turns the thin slab, with a hole in every cell, into a thick solid with one hole. It treats the hole as a charge in a layered dielectric (after Komsa and Pasquarello, Phys. Rev. Lett. 110, 095505, 2013), whose permittivity is the slab's own answer to a field in r²SCAN. With a hole the bands' fillings are held, with few or no empty bands, so VASP's warnings of too few bands and of their order are expected. The energy is minimised until a step gains under 3 meV, or for at most 16 steps (twice, if those still gain over 30), in PBEsol from the ground state's orbitals, and then in each other functional from the last one's. That aims at the state which grows out of the ground state, though where the hole pulls an empty level down, electrons can drift into it. Charges are Bader's, from critic2, and count the hole's own. They're only a rough guide to a shift, since a hole makes its atom's basin swell, and the border between two atoms of one element moves easily. So a species' gain of Bader electrons overstates what the hole draws from the slab, most of all where its atom is bonded to the surface. A bond here is a distance within about 0.4 Å of the sum of two covalent radii.", "scale": "The calculation gives only differences, so each functional is made to match one measured line of each element, which no shift depends on: Zr 3d5/2 at 178.8 eV from the Fermi level in zirconium (as given by the X-Ray Data Booklet), with HSE06 made to match r²SCAN on ZrCl4 gas instead; N 1s at 405.52 eV in NH3 gas (as given by Jana and Herbert, 2023); C 1s at 290.84 eV in CH4 gas (as given by Wang and Chong, 2025); O 1s at 539.9 eV in H2O gas (as given by Ozaki et al., 2016); Ta 4f7/2 at 21.6 eV from the Fermi level in tantalum (as given by the X-Ray Data Booklet), with HSE06 made to match r²SCAN on TaCl5 gas instead. ", "known_errors": "Our lab check was on OH, water and small molecules on oxides, half of them on TiO₂. r²SCAN missed 14 measured shifts between two lines of one element in one sample by 0.30 eV on average, or 11% of their mean size (HSE06 by 0.31 eV and PBEsol by 0.29 eV), and by 1.1 at most, and had the right sign in 14 of the 14 of 0.2 eV or more. It missed 4 distances between lines of unlike elements by 0.34 eV on average, or 0.16% (HSE06 by 0.26 eV and PBEsol by 0.53 eV), and by 0.5 at most. That met our own marks. It had no case like this one, with such a species on this sort of substrate, so these values' errors may be larger. A transition metal's own line in a compound is less sure: r²SCAN missed 6 measured shifts of Ti, Cr, Fe and Co between gases by 0.45 eV on average, or 18% (HSE06 by 0.30 eV). The scale of Zr and Ta is set in a metallic crystal, and carries over to other materials less well. On such scales r²SCAN's binding energies of gases were off from measurements by -0.1 to +0.1 eV for Sn, -1.2 to -0.3 eV for Ti, -1.1 to -0.3 eV for Cr, +0.3 to +0.4 eV for Fe and +0.2 to +0.9 eV for Co (at most 0.3%), and no other element was tested. A distance between such a line and another element's has that error too, and shifts between like compounds should be surer. On the molecules by which we chose the PAW files, r²SCAN's shifts differed on average from those of all-electron PySCF, whose whole core relaxes, by 0.05 eV for Zr (2%; 4 molecules; 0.05 eV in the final-state part alone), 0.04 eV for N (1%; 8 molecules; 0.02 eV in the final-state part alone), 0.05 eV for C (1%; 10 molecules; 0.03 eV in the final-state part alone), 0.03 eV for O (2%; 8 molecules; 0.05 eV in the final-state part alone) and 0.19 eV for Ta (6%; 3 molecules; 0.07 eV in the final-state part alone). In tests on a few insulators and semiconductors, a line moved by 0.03 eV on average and 0.16 at most with the holes twice as far apart, at the same coverage (21 holes, in PBEsol); by 0.03 eV on average and 0.10 at most with a thicker slab (9 holes, in PBEsol); by 0.01 eV on average and 0.08 at most with a finer k-mesh (15 holes, in PBEsol); by 0.03 eV on average and 0.13 at most with a cutoff of 600 eV and exact projectors (9 holes, in r²SCAN). Between our thin slabs of one compound, the distance of the substrate's own lines from each other varies by up to about 0.4 eV (0.7 in SrTiO₃). No shift of a surface species from a free molecule was checked against measurements, and such a one also has the error of the face's vacuum level. The lines are for this coverage, and include the field of the species in the other cells. In three PBEsol tests outside metals, a quarter of the coverage moved a line by 0.14 to 0.37 eV, or 14 to 27% of the species' change to the vacuum level. A line also depends on its structure: bonds 0.02 Å shorter moved one molecule's Hf 4f by 0.22 eV.", "doubts_on_the_structure": ["Each line's atom is described by its bonds in the structure that was used."], "substrate": {"about": "Its own lines are of a hole on one atom near the clean slab's middle, which is only 6 Å under its outermost atoms, moved by their initial-state shifts to the mean of that element's atoms there.", "binding_energy_eV": {"Ta 4f7/2": {"r²SCAN": 31.09, "HSE06": 31.19, "PBEsol": 30.48}, "O 1s": {"r²SCAN": 535.23, "HSE06": 535.32, "PBEsol": 535.34}}, "standard_deviation_of_those_atoms'_levels_in_r²SCAN_eV": {"Ta": 0.24, "O": 0.39}, "electronic_permittivity_in_the_slab's_middle_in_r²SCAN": 4.7, "change_of_the_vacuum_level_from_the_clean_face's_in_r²SCAN_eV": -0.41}, "lines": [{"line": "Zr 3d5/2", "atom": "Zr1", "which_is": "Zr in C6H18N3Zr, bonded to 3 N, and to 2 O of the surface", "atoms_like_it_with_itself": 1, "bond_lengths_ang": {"N": [2.04, 2.05, 2.1], "surface O": [1.99, 2.71]}, "height_over_the_clean_face's_outermost_heavy_atom_ang": 0.5, "binding_energy_eV": {"r²SCAN": 185.32, "HSE06": 185.35, "PBEsol": 185.01}, "shifts": [{"from": "free Zr(NMe2)4's Zr bonded to 4 N", "eV": {"r²SCAN": 0.1, "HSE06": 0.13, "PBEsol": 0.08}, "initial-state_part_in_r²SCAN_eV": 0.92, "final-state_part_in_r²SCAN_eV": -0.82}], "in_r²SCAN": {"bader_charge_without_and_with_the_hole_e": [2.41, 2.35], "species'_gain_of_bader_electrons_with_the_hole": 0.28, "correction_for_the_hole's_images_already_included_eV": 2.88}}, {"line": "N 1s", "atom": "N2", "which_is": "N in C6H18N3Zr, bonded to 2 C and Zr", "atoms_like_it_with_itself": 3, "bond_lengths_ang": {"C": [1.44, 1.45], "Zr": [2.05]}, "hydrogen_bonds": ["accepted from O, 2.39 Å from the H"], "height_over_the_clean_face's_outermost_heavy_atom_ang": 0.6, "binding_energy_eV": {"r²SCAN": 402.56, "HSE06": 402.62, "PBEsol": 402.72}, "shifts": [{"from": "free Zr(NMe2)4's N bonded to 2 C and Zr", "eV": {"r²SCAN": -0.28, "HSE06": -0.26, "PBEsol": -0.3}, "initial-state_part_in_r²SCAN_eV": 0.64, "final-state_part_in_r²SCAN_eV": -0.92}], "in_r²SCAN": {"bader_charge_without_and_with_the_hole_e": [-1.31, -1.21], "species'_gain_of_bader_electrons_with_the_hole": 0.15, "range_of_the_like_atoms'_initial-state_shifts_from_this_one_eV": [-0.22, 0.15], "correction_for_the_hole's_images_already_included_eV": 2.85}}, {"line": "C 1s", "atom": "C3", "which_is": "C in C6H18N3Zr, bonded to 3 H and N", "atoms_like_it_with_itself": 6, "bond_lengths_ang": {"H": [1.1, 1.1, 1.1], "N": [1.45]}, "height_over_the_clean_face's_outermost_heavy_atom_ang": 0.3, "binding_energy_eV": {"r²SCAN": 290.17, "HSE06": 290.21, "PBEsol": 290.1}, "shifts": [{"from": "free Zr(NMe2)4's C bonded to 3 H and N (the mean of 8 such atoms, at 290.89 eV in r²SCAN, which lie from 290.81 to 290.98)", "eV": {"r²SCAN": -0.72, "HSE06": -0.71, "PBEsol": -0.77}, "initial-state_part_in_r²SCAN_eV": 0.35, "final-state_part_in_r²SCAN_eV": -1.07}], "in_r²SCAN": {"bader_charge_without_and_with_the_hole_e": [0.32, -0.76], "species'_gain_of_bader_electrons_with_the_hole": 0.1, "range_of_the_like_atoms'_initial-state_shifts_from_this_one_eV": [-0.06, 0.23], "correction_for_the_hole's_images_already_included_eV": 2.82}}, {"line": "O 1s", "atom": "O4", "which_is": "surface O bonded to H and 2 Ta, and to Zr of the species", "atoms_like_it_with_itself": 1, "bond_lengths_ang": {"H": [0.97], "Ta": [2.17, 2.19], "species Zr": [2.71]}, "hydrogen_bonds": ["donated to N, 2.39 Å from the H"], "height_over_the_clean_face's_outermost_heavy_atom_ang": -1.7, "binding_energy_eV": {"r²SCAN": 536.66, "HSE06": 536.74, "PBEsol": 536.58}, "shifts": [{"from": "the substrate's own line", "eV": {"r²SCAN": 1.43, "HSE06": 1.42, "PBEsol": 1.24}, "initial-state_part_in_r²SCAN_eV": 0.63, "final-state_part_in_r²SCAN_eV": 0.8}], "in_r²SCAN": {"bader_charge_without_and_with_the_hole_e": [-1.32, null], "correction_for_the_hole's_images_already_included_eV": 2.61}}, {"line": "O 1s", "atom": "O5", "which_is": "surface O bonded to Ta, and to Zr of the species", "atoms_like_it_with_itself": 1, "bond_lengths_ang": {"Ta": [1.93], "species Zr": [1.99]}, "hydrogen_bonds": ["accepted from O, 2.10 Å from the H"], "height_over_the_clean_face's_outermost_heavy_atom_ang": -1.2, "binding_energy_eV": {"r²SCAN": 534.64, "HSE06": 534.66, "PBEsol": 534.74}, "shifts": [{"from": "the substrate's own line", "eV": {"r²SCAN": -0.59, "HSE06": -0.66, "PBEsol": -0.6}, "initial-state_part_in_r²SCAN_eV": -0.55, "final-state_part_in_r²SCAN_eV": -0.04}], "in_r²SCAN": {"bader_charge_without_and_with_the_hole_e": [-1.22, -0.75], "correction_for_the_hole's_images_already_included_eV": 2.65}}], "agreement_of_the_functionals": {"shifts_whose_sign_they_agree_on": 4, "shifts_whose_sign_they_disagree_on": 0, "other_shifts_within_0.1_eV_of_zero_in_one_or_more": 1, "their_mean_span": "0.08 eV, or 13% of the shifts' mean size"}, "clean_face's_top_atoms'_binding_energies_in_r²SCAN_eV": ["O bonded to H and Ta, 1.2 Å deep: 535.55", "O bonded to H and Ta, 0.3 Å deep: 537.35", "O bonded to H and 2 Ta, 1.8 Å deep: 536.95", "O bonded to 2 Ta, 3.0 Å deep: 535.31", "O bonded to 3 Ta, 2.8 Å deep: 535.59"], "structure": {"about": "In Å, with z along the outward normal. The atoms with lines are numbered, and the rest of the species and the slab's nearest atoms follow.", "cell_ang": [[11.128, 0.0, 0.0], [-0.443, 11.412, 0.0], [0.0, 0.0, 26.0]], "atoms": ["Zr1 0.00 0.00 0.00", "N2 2.02 -0.36 0.16", "C3 2.44 -1.70 -0.20", "O4 0.94 1.25 -2.21", "O5 -0.95 -0.61 -1.64", "C 3.10 0.41 0.72", "H 3.23 -1.69 -0.97", "H 2.84 -2.25 0.66", "H 1.60 -2.28 -0.61", "H 3.45 -0.01 1.67", "H 2.79 1.45 0.89", "H 3.97 0.42 0.05", "C -0.16 -2.10 2.42", "N -0.75 -1.24 1.43", "C -2.20 -1.35 1.40", "H 0.93 -2.00 2.40", "H -0.41 -3.16 2.25", "H -0.50 -1.85 3.44", "H -2.62 -0.69 0.63", "H -2.53 -2.37 1.16", "H -2.65 -1.07 2.36", "C -0.44 2.22 2.09", "N -0.54 1.92 0.67", "C -1.60 2.69 0.03", "H 0.33 1.60 2.56", "H -0.15 3.27 2.25", "H -1.38 2.05 2.62", "H -1.70 2.38 -1.02", "H -2.56 2.54 0.53", "H -1.38 3.76 0.04", "H 1.70 0.69 -1.97", "H 0.76 2.70 0.02", "Ta -0.45 0.04 -3.39", "H 3.89 1.80 -1.49", "H -1.68 -2.53 -2.06", "Ta 1.62 3.31 -2.35", "O -1.55 1.59 -3.45", "O 1.24 -1.18 -3.20", "O 1.46 3.26 -0.47", "O 3.92 -2.77 -3.29", "O -1.40 -1.28 -4.26", "O 4.13 -4.29 -0.83", "O -0.09 3.73 -2.96", "O 3.53 2.28 -2.25", "O 2.25 2.81 -4.19", "O -2.09 -3.17 -2.66", "O 0.45 0.58 -5.10", "H 4.12 -4.94 -0.12", "O 1.85 -4.13 -3.16", "O 4.22 0.03 -3.47", "Ta 3.61 -4.68 -2.60", "Ta 2.07 -2.49 -4.12", "Ta -1.41 3.31 -4.36", "Ta 3.76 1.71 -4.27"]}, "run_times": ["the ground state of a slab in VASP, in PBEsol and then r²SCAN and then HSE06, with its answer to a field (129 atoms): 1,678 s on 16 vCPUs (Intel Xeon).", "a core hole of a slab in VASP, in PBEsol and then r²SCAN and then HSE06, 5 runs (129 atoms): 1,213 to 1,384 s each on 16 vCPUs (AMD EPYC, Intel Xeon)."]}